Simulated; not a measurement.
{"formula": "HfNiSn", "space_group": "F-43m", "property": "relaxed structure and ground state", "method": {"name": "vdW-DF3-opt2", "program": "VASP 6.6.1", "in_general": "The crystal is relaxed with density functional theory in VASP, a plane-wave PAW code, using vdW-DF3-opt2, a nonlocal van der Waals functional, with spin. DFT starts from a learned potential's guess (PET-MAD or PET-OMat) where that lies near the starting structure, and from the starting structure too where the guess goes far. A few collinear magnetic orders are tried wherever a moment survives, and the relaxation keeps the starting symmetry unless such an order lowers it. All this is at 0 K, for perfectly ordered crystals, without zero-point energy, spin–orbit coupling or a Hubbard U. VASP gives the energies, forces and stresses, and our own optimiser moves the atoms and the cell, with the stress corrected for the finite cutoff."}, "values": {"volume_Å3_per_atom": 18.64, "density_g_per_cm3": 10.57, "formation_energy_eV_per_atom": -0.654, "band_gap_eV": 0.39, "least_direct_gap_eV": 1.08, "magnetic_order": "none"}, "structure": {"cell": {"a": 6.07}, "sites": [["Hf", "4a", 0, 0, 0], ["Ni", "4c", 0.25, 0.25, 0.25], ["Sn", "4b", 0.5, 0.5, 0.5]], "relaxed_in": "vdW-DF3-opt2", "starting_structure": "a calculated one from the Materials Project", "before_relaxation": {"space_group": "F-43m", "cell": {"a": 6.069}, "sites": [["Hf", "4a", 0, 0, 0], ["Ni", "4c", 0.25, 0.25, 0.25], ["Sn", "4b", 0.5, 0.5, 0.5]]}}, "notes_on_the_results": {"notes": ["Relaxed HfNiSn: space group F-43m, 3 atoms in the primitive cell, 18.64 Å³ per atom, 10.57 g/cm³", "Neighbours: Hf has 4 Ni at 2.63 Å and 6 Sn at 3.04 Å. Ni has 4 Sn at 2.63 Å and 4 Hf at 2.63 Å. Sn has 4 Ni at 2.63 Å and 6 Hf at 3.04 Å.", "Formation energy: −0.654 eV per atom, from hcp Hf (space group P6_3/mmc), ferromagnetic fcc Ni (space group Fm-3m) and white Sn (space group I4_1/amd; vdW-DF3-opt2 puts this form 13 meV per atom lower than grey Sn).", "Magnetism: no moments survive from a start with parallel spins.", "Band gap (vdW-DF3-opt2): 0.39 eV, indirect, from Γ to X. The least direct gap is 1.08 eV, at X."]}, "run_times": {"this_calculation": ["VASP, vdW-DF3-opt2 single point, 5 runs (3 atoms): from 22 s (8×8×8 k-mesh) to 64 s (6×6×6 k-mesh, light settings) on 16 vCPUs, summing to 3.3 min.", "The learned potential PET-OMat, finite-difference Hessian to precondition DFT's relaxation (3 atoms): 12 s on 4 vCPUs (AMD EPYC).", "VASP, vdW-DF3-opt2 relaxation (3 atoms, 6×6×6 k-mesh, 3 steps): 69 s on 16 vCPUs (AMD EPYC).", "VASP, vdW-DF3-opt2 single point with band energies (3 atoms, 7×7×7 k-mesh, bands at 90 k-points): 41 s on 16 vCPUs (AMD EPYC).", "Together these used 83 vCPU-minutes."]}}